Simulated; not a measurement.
{"formula": "CeYCu2O2Se2", "space_group": "P4mm", "property": "relaxed structure and formation energy", "method": {"name": "r²SCAN", "program": "dft", "known_error": "On compounds other than oxides and halides in our tests, it missed measured formation enthalpies by 0.06 eV per atom and volumes by 1.6% on average. Its competing phases and elements may have used any of our builds. Put on one zero, their energies agreed within 0.13 meV per atom in nine of ten, but about one magnetic run in fifty ended in another state."}, "notes": ["A learned potential took the relaxation's first steps, and DFT finished it. No distortion of lower symmetry was looked for, except any that an order of spins or orbitals brings, so the crystal may be unstable against one.", "In our tests the cohesive energies of 22 transition metals missed by 0.4 eV per atom on average, and a compound carries its elements' errors in proportion.", "A label such as Se1 counts that element's sites, in the structure's order.", "r²SCAN leaves the 4f electron of trivalent Ce at the Fermi level, which can make an insulator a metal. A partly filled 4f shell has several states in r²SCAN, and a calculation can end in one that is up to 0.1 eV per atom above the lowest.", "Beside the open 4f shell of trivalent Ce, Eu or Yb, the gap in r²SCAN usually opens at the 4f levels, and was 4 to 8 times too narrow in our tests on five oxides.", "r²SCAN can choose the wrong magnetic order, or give one to a crystal that really has none.", "The moment on Ce is the spin alone, without the orbital moment, which opposes the spin and is usually larger."], "caution": "Some of these results are doubtful; see the notes after them.", "values": {"formation_energy_eV_per_atom": -2.167, "cohesive_energy_eV_per_atom": 5.49, "band_gap_eV": 0.36, "gap_is_direct": false, "least_direct_gap_eV": 0.37, "density_g_per_cm3": 6.65, "volume_Å3_per_atom": 17.04, "magnetic_order": "ferromagnetic", "kind_of_order_is_decided_in_this_method": false, "net_moment_μB_per_formula_unit": 1.0, "dimensions_of_bonding": 3, "is_polar": true, "nearest_neighbours_Å": {"Y–O": 2.25, "Ce–O": 2.34, "Cu–Se": 2.5}, "neighbours": {"Ce": "4 O at 2.34 Å and 4 Se at 3.25 Å [CeO₄Se₄ square antiprism; 1 more Se at 4.02 Å]", "Y": "4 O at 2.25 Å and 4 Se at 3.26 Å", "Cu": "4 Se at 2.50 Å and 4 Cu at 2.79 Å [CuSe₄ tetrahedron, angles 104 to 112°]", "O": "2 Y at 2.25 Å and 2 Ce at 2.34 Å", "Se1": "4 Cu at 2.50 Å and 4 Y at 3.26 Å", "Se2": "4 Cu at 2.50 Å and 4 Ce at 3.25 Å"}, "shortest_distances_of_other_pairs_Å": {"Ce–Y": 3.64, "Ce–Cu": 3.77, "Y–Cu": 3.77, "Ce–Ce": 3.94, "Y–Y": 3.94}}, "structure": {"cell": {"a": 3.944, "c": 8.763}, "sites": [["Ce", "1a", 0, 0, 0], ["Y", "1b", 0.5, 0.5, 0.2669], ["Cu", "2c", 0.5, 0, 0.6339], ["O", "2c", 0.5, 0, 0.1444], ["Se", "1a", 0, 0, 0.4589], ["Se", "1b", 0.5, 0.5, 0.81]], "relaxed_in": "r²SCAN", "before_relaxation": {"source": "a calculated one from the Open Quantum Materials Database", "space_group": "P4mm", "cell": {"a": 3.966, "c": 8.795}, "sites": [["Ce", "1a", 0, 0, 0], ["Y", "1b", 0.5, 0.5, 0.2699], ["Cu", "2c", 0.5, 0, 0.6352], ["O", "2c", 0.5, 0, 0.1485], ["Se", "1a", 0, 0, 0.4619], ["Se", "1b", 0.5, 0.5, 0.8125]]}}, "notes_on_the_results": {"notes": ["Through its 4 O and 4 Se, Ce shares faces with 4 Ce, edges with 4 Y and 4 Cu, and corners with 4 Ce and 8 Cu. Through its 4 O and 4 Se, Y shares faces with 4 Y, edges with 4 Ce and 4 Cu, and corners with 4 Y and 8 Cu. Through its 4 Se, Cu shares edges with 2 Ce, 2 Y and 4 Cu, and corners with 4 Ce, 4 Y and 4 Cu (Cu–Se–Cu 104°).", "The formation energy is relative to fcc Ce, hcp Y (ferromagnetic in r²SCAN, unlike the real metal; the moments lower that metal by about 40 meV per Y atom), fcc Cu, O₂ molecules and trigonal Se.", "No energy above the hull was calculated in this method.", "The magnetic order is undecided, since the states that were compared may fill their orbitals differently.", "An order of the f orbitals shifts atoms by up to 0.02 Å, which is averaged out in the structure that is given. Before that averaging, Ce has 4 O (1 at 2.32, 2 at 2.35 and 1 at 2.36 Å).", "The band gap is indirect, from a point near k = (0.11, 0, 0.5) to Z. At their nearest, the two edges' k-points lie 0.18 Å⁻¹ apart. Both edges of the gap belong to the majority spin. The least direct gap within one spin lies at Z. Here k is in the reciprocal axes of the conventional cell.", "The f electrons can settle in several states here, and a plain start needn't reach the lowest. So after a first relaxation and search of the magnetic orders, the DFT code searched for it, on coarse settings and with no symmetry imposed. The r²SCAN structure and order were then found again, starting from that search's orbitals, which may have less symmetry than the structure that is given. A lower state may still exist, as in a larger cell. Each search of the orbitals was also tried with a negligible U, of 10⁻⁶ eV, which can change where it ends. The crystal isn't compared with competing phases, since their orbitals weren't searched in that way."]}, "run_times": {"relaxation_and_ground_state": ["The learned potential PET-MAD, first guess at the structure, which DFT may not use (8 atoms): 13 s on 4 vCPUs (Intel Xeon).", "r²SCAN single point, 21 runs: from 21 s (8 atoms, 100 k-points, light settings) to 15 min (16 atoms, 48 k-points, spin-polarised, light settings) on 4 vCPUs (Intel Xeon), summing to 86 min.", "r²SCAN single point, 7 runs (16 atoms, spin-polarised): from 50 s (128 k-points, light settings) to 6.6 min (150 k-points) on 16 vCPUs (Intel Xeon), summing to 18 min.", "r²SCAN single point (8 atoms, 128 k-points, spin-polarised): 3.2 min on 8 vCPUs (Intel Xeon).", "r²SCAN relaxation, 5 runs (spin-polarised): from 56 s (16 atoms, 72 k-points, 5 steps) to 34 min (16 atoms, 72 k-points, 9 steps) on 16 vCPUs, summing to 57 min.", "r²SCAN relaxation, 4 runs (spin-polarised): from 11 min (8 atoms, 128 k-points, 18 steps) to 24 min (16 atoms, 72 k-points, 10 steps) on 4 vCPUs (Intel Xeon), summing to 77 min.", "r²SCAN single point (8 atoms, 256 k-points, light settings): 15 s on 4 vCPUs (Intel Xeon).", "r²SCAN search for the lowest filling of the orbitals, 2 runs (8 atoms, 16 k-points, spin-polarised, light settings): 41 to 52 s each on 8 vCPUs (Intel Xeon).", "r²SCAN search for the lowest filling of the orbitals, 4 runs (spin-polarised, light settings): from 43 s to 2.4 min (both of those: 16 atoms, 8 k-points) on 4 vCPUs (Intel Xeon), summing to 6.0 min.", "r²SCAN single point with band energies, 2 runs (8 atoms, 294 k-points, spin-polarised): 5.5 min (bands at 38 k-points) and 7.8 min (bands at 246 k-points) on 4 vCPUs (Intel Xeon).", "Together these used 33 vCPU-hours."]}}